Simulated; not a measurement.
{"formula": "CaGa2Se2S2", "space_group": "Cccm", "property": "refractive index and optical absorption", "method": {"name": "r²SCAN by independent particles, moved to HSE06's gap, without excitons, local fields, phonons or spin–orbit coupling", "program": "dft", "known_error": "In our tests on 54 crystals with direct gaps over 1.2 eV, it missed the refractive index measured below the gap by 3% on average, while Abbe numbers were about a quarter too high, and absorption near the edge was often only half the measured."}, "notes": ["The onsets share the error of HSE06's gap. In our tests on 150 semiconductors to which it gave 1 to 4 eV, HSE06 missed the measured gap by 0.3 eV on average, and was up to about 1 eV too narrow in ionic ones.", "Coordinates of k are in the reciprocal axes of the conventional cell.", "The remaining notes are on the crystal's structure and ground state.", "The gap in r²SCAN is typically 20 to 30% too narrow, by our tests."], "structure": {"cell": {"a": 6.151, "b": 10.513, "c": 10.366}, "sites": [["Ca", "4a", 0, 0, 0.25], ["Ga", "8l", 0.0088, 0.2627, 0], ["Se", "8l", 0.2326, 0.9226, 0], ["S", "8k", 0.25, 0.25, 0.168]], "relaxed_in": "r²SCAN", "starting_structure": "a calculated one, made by putting other elements into a structure from the Materials Project or the Crystallography Open Database and relaxing it with the learned potential PET-OMat"}, "values": {"refractive_index_at_long_wavelengths": 2.37, "electronic_permittivity": 5.6, "refractive_index_at_589_nm": 2.48, "refractive_index_at_589_nm_by_polarisation": {"along a": 2.62, "along b": 2.48, "along c": 2.34}, "birefringence_at_long_wavelengths": 0.232, "birefringence_at_589_nm": 0.274, "abbe_number": 16, "onset_of_direct_absorption_at_1_per_μm_eV": 3.99, "onset_above_band_gap_eV": 0.84, "onset_of_direct_absorption_at_10_per_μm_eV": 4.14, "direct_absorption_at_589_nm_per_μm": 0, "efficiency_of_an_ideal_solar_cell_0.5_μm_thick_by_direct_absorption_percent": 0.0}, "ground_state": {"method": "r²SCAN", "program": "dft", "energy_above_hull_meV_per_atom": 27, "magnetic_order": "none"}, "notes_on_the_results": {"notes": ["Every transition is moved up by 0.66 eV, which makes the least direct gap 3.44 eV, as in HSE06. The band gap in HSE06 is 3.15 eV, and without phonons nothing is absorbed between the two.", "The transition across r²SCAN's least direct gap, at the zone-boundary point k = (0, 1, 0), is forbidden or nearly so: its Kane energy 2|p|²/m is under 0.01 eV. The first transition at that point whose mean Kane energy is 1 eV or more lies 1.27 eV higher.", "Direct absorption that is under 1 per μm, but can still matter in a thick piece, begins at the least direct gap of 3.44 eV.", "Some polarisation reaches 1 per μm at 3.97 eV, and at 4.07 eV all of them do, a spread of 0.11 eV. By axis, it is first reached at 4.07 eV along a, 3.97 eV along b and 3.98 eV along c.", "Up to 10 eV, the mean ε₂, smoothed, has a peak of 11 at 6.7 eV.", "Sunlight (AM1.5G) offers 1.2 mA/cm² above the band gap of 3.15 eV, of which a film 500 nm thick on a mirror, with no reflection at its front, absorbs 0.0 by direct transitions. With only the radiative loss of a perfect absorber with that gap, a film's efficiency would be 0.0%."]}, "run_times": {"this_property": ["HSE06 single point with band energies (14 atoms, 32 k-points, bands at 4 k-points): 29 s on 16 vCPUs (AMD EPYC).", "r²SCAN single point with independent-particle optics, 2 runs (14 atoms, 48 k-points): 20 s (1 k-point for the optics, 38 empty bands) and 6.3 min (72 empty bands) on 4 vCPUs (AMD EPYC).", "Together these used 34 vCPU-minutes."]}}